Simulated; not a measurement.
{"formula": "Hg3O2(SO4)", "space_group": "P3_121", "property": "Bader charges", "method": {"name": "r²SCAN+rVV10, with Bader's analysis of the density", "program": "our DFT code", "known_error": "In our tests on over 100 crystals, our DFT code's and VASP's mean charges of an element differed by 0.01 e in the median, and by about 0.3 e at most, in perchlorates, where our DFT code's match a calculation with all the electrons."}, "notes": ["Sites are numbered by element in the order of the structure's list, and are given only where an element's atoms differ by 0.05 e or more.", "A Bader charge is not an oxidation state: in a salt it's usually smaller, and in an alloy it also counts how the atoms share the space.", "Our own script averages the atoms' charges, and gives any maximum of the density on a bond between two like atoms of a non-metal or metalloid to those atoms.", "The values leave out spin–orbit coupling."], "caution": "The crystal's structure or ground state is in some doubt; see the notes after the results.", "values": {"mean_charges_e": {"Hg": 1.13, "S": 4.04, "O": -1.24}, "charges_of_unlike_sites_e": {"O1": -1.39, "O2": -1.39, "O3": -0.94}, "mean_basin_volumes_Å3": {"Hg": 19.6, "S": 3.6, "O": 13.6}}, "structure": {"cell": {"a": 7.06, "c": 10.008}, "sites": [["Hg", "3a", 0.2933, 0, "1/3"], ["Hg", "6c", 0.1916, 0.6843, 0.0173], ["S", "3a", 0.7711, 0, "1/3"], ["O", "6c", 0.0302, 0.1912, 0.9281], ["O", "6c", 0.1129, 0.7036, 0.7657], ["O", "6c", 0.1507, 0.6725, 0.285]], "relaxed_in": "r²SCAN+rVV10", "starting_structure": "a calculated one from the Materials Project"}, "ground_state": {"method": "r²SCAN+rVV10", "program": "our DFT code", "energy_above_hull_meV_per_atom": 0, "magnetic_order": "none"}, "notes_on_the_results": {"notes": ["The remaining notes are on the crystal's structure and ground state.", "At its size, the gap in r²SCAN+rVV10 is typically 20 to 40% too narrow, by our tests, and can be under half the real one."]}, "run_times": {"this_property": ["Our DFT code, r²SCAN+rVV10 single point with Bader charges (30 atoms, 108 k-points): 26 s on 16 vCPUs (AMD EPYC)."]}}